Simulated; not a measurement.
{"formula": "Sr2CeTcO6", "space_group": "P2_1/c", "property": "band gap", "method": {"name": "HSE06, without phonons or spin–orbit coupling", "program": "dft", "known_error": "In our one test on a magnet of a 4d or 5d metal HSE06's gap was about 2 eV wider than the measured one, and in 44 magnetic insulators of 3d metals it missed by 0.7 eV on average."}, "notes": ["Coordinates of k are in the reciprocal axes of the conventional cell.", "The remaining notes are on the crystal's structure and ground state.", "r²SCAN can choose the wrong magnetic order, or give one to a crystal that really has none."], "values": {"band_gap_eV": 2.49, "gap_type": "indirect", "valence_top_at": "zone-boundary point k = (0.5, 0.5, 0)", "conduction_bottom_at": "zone-boundary point k = (0, 0.5, 0.5)", "least_direct_gap_eV": 2.63, "least_direct_gap_at": "zone-boundary point k = (0.5, 0.5, 0)"}, "structure": {"cell": {"a": 5.831, "b": 5.897, "c": 10.084, "beta": 124.92}, "sites": [["Sr", "4e", 0.2606, 0.0385, 0.7509], ["Ce", "2a", 0, 0, 0], ["Tc", "2d", 0.5, 0, 0.5], ["O", "4e", 0.1827, 0.0226, 0.2638], ["O", "4e", 0.2679, 0.6997, 0.0426], ["O", "4e", 0.3471, 0.2239, 0.0435]], "relaxed_in": "r²SCAN", "starting_structure": "a calculated one from the Alexandria database"}, "ground_state": {"method": "r²SCAN", "program": "dft", "energy_above_hull_meV_per_atom": 34, "band_gap_eV": 0.99, "magnetic_order": "antiferromagnetic"}, "run_times": {"this_property": ["HSE06 single point with band energies (20 atoms, 24 k-points, bands at 6 k-points, spin-polarised): 8.0 min on 16 vCPUs (Intel Xeon)."]}}